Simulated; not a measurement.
{"formula": "CaIrTeO6", "space_group": "P-31c", "property": "electric field gradients and quadrupole couplings", "method": {"name": "r²SCAN", "program": "dft", "known_error": "These runs use the DFT code's usual PAW data, as the ground state did."}, "notes": ["The gradients are for atoms at rest. Vzz is the tensor's principal value of largest size. A coupling is the size of eQVzz/h, for the isotope's tabulated quadrupole moment Q (Stone, IAEA, INDC(NDS)-0833, 2021).", "Spin–orbit coupling is left out, which can move the gradients at and beside Ir and Te. In our tests it moved some heavy elements' by next to nothing, and Bi's in Bi₂Se₃ by over half.", "The gradient at Ir depends on how its open d shell is filled, which spin–orbit coupling, left out here, can change. In our tests on four salts of Fe with nearly degenerate d orbitals, the splittings were mostly 1.6 to 3 times too large.", "The remaining notes are on the crystal's structure and ground state.", "The magnetic orders were compared without spin–orbit coupling, which is strong on Ir, and can change which is lowest.", "r²SCAN can choose the wrong magnetic order, or give one to a crystal that really has none."], "caution": "The crystal's structure or ground state is in some doubt; see the notes after the results.", "values": {"sites": {"Ca": {"Vzz_1e21_V_per_m2": -1.44, "asymmetry": 0.78, "isotope": "43Ca", "quadrupole_coupling_size_MHz": 1.42, "highest_NQR_line_MHz": 0.284}, "Ir": {"Vzz_1e21_V_per_m2": -29.5, "asymmetry": 0.17, "Vzz_axis": "towards a neighbouring O", "isotope": "191Ir", "quadrupole_coupling_size_MHz": 582, "highest_NQR_line_MHz": 292}, "Te": {"Vzz_1e21_V_per_m2": 10.3, "asymmetry": 0.09}, "O": {"Vzz_1e21_V_per_m2": -12.3, "asymmetry": 0.69, "isotope": "17O", "quadrupole_coupling_size_MHz": 7.61, "highest_NQR_line_MHz": 2.12}}}, "structure": {"cell": {"a": 5.228, "c": 9.957}, "sites": [["Ca", "2b", 0, 0, 0], ["Ir", "2c", "1/3", "2/3", 0.25], ["Te", "2d", "2/3", "1/3", 0.25], ["O", "12i", 0.0069, 0.3674, 0.6434]], "relaxed_in": "r²SCAN", "starting_structure": "a calculated one from the Alexandria database"}, "ground_state": {"method": "r²SCAN", "program": "dft", "energy_above_hull_meV_per_atom": 33, "magnetic_order": "antiferromagnetic", "kind_of_order_is_decided_in_this_method": false}, "notes_on_the_results": {"notes": ["By Löwdin's projections in the DFT code, Ir's d orbitals hold 6.97 electrons, and dxy + dx²−y² − (dxz + dyz)/2 − dz² is −0.52, with z along the axis of Vzz. These counts move charge from anions to cations, so they compare only between sites with like neighbours, and to about 0.03 electron. A positive imbalance makes Vzz more positive, but uneven p orbitals, which aren't counted, often outweigh it.", "The gradient at Ir is less sure than the known error says.", "The gradients are those of the magnetic state, whose order, uneven filling of the orbitals or slight distortion can give a site a gradient or an asymmetry that the structure's symmetry forbids. Where it makes a site's atoms differ, the largest is given. Vzz runs from −12.3 to +8.2 at O. An NQR line leaves out the hyperfine field of that order, which would split it.", "The remaining notes are on the crystal's structure and ground state.", "The magnetic order is undecided, since the lowest states are too close to rank with confidence.", "The gap depends on the order: in r²SCAN and on the same k-points, another state, with a net moment of 1.0 μB per formula unit, has a gap that is 0.12 eV narrower.", "A distortion to a lower symmetry strains the crystal by up to 1.3% and shifts atoms by up to 0.05 Å, which is averaged out in the structure that is given.", "Without a U, the gap in r²SCAN of a compound with moments on an open d shell can be several times too narrow.", "We don't give the band gap with spin–orbit coupling, which is in doubt."]}, "run_times": {"this_property": ["r²SCAN single point with electric field gradients (18 atoms, 180 k-points, spin-polarised): 5.2 min on 4 vCPUs (Intel Xeon).", "r²SCAN single point (18 atoms, 180 k-points, spin-polarised): 71 s on 16 vCPUs (AMD EPYC).", "Together these used 40 vCPU-minutes."]}}